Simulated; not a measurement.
{"formula": "SnHCl3", "space_group": "P2_1/c", "property": "electric field gradients and quadrupole couplings", "method": {"name": "r²SCAN+rVV10", "program": "dft", "known_error": "In our tests on 74 crystals, 83 quadrupole couplings of various elements lay typically 10% from the measured ones, and within 25% four times in five, though small ones can be far off."}, "notes": ["The gradients are for atoms at rest. Vzz is the tensor's principal value of largest size. A coupling is the size of eQVzz/h, for the isotope's tabulated quadrupole moment Q (Stone, IAEA, INDC(NDS)-0833, 2021). A site's number counts its element's sites in the structure's order.", "Spin–orbit coupling is left out, which can move the gradients at and beside Sn. In our tests it moved some heavy elements' by next to nothing, and Bi's in Bi₂Se₃ by over half.", "Our tests had no ²H.", "The remaining notes are on the crystal's structure and ground state.", "The gap of a halide in r²SCAN+rVV10 is typically 25 to 35% too narrow, by our tests."], "structure": {"cell": {"a": 8.123, "b": 6.554, "c": 11.079, "beta": 116.42}, "sites": [["Sn", "4e", 0.1273, 0.2517, 0.1168], ["H", "4e", 0.3649, 0.7325, 0.9115], ["Cl", "4e", 0.056, 0.103, 0.3797], ["Cl", "4e", 0.1953, 0.5942, 0.4871], ["Cl", "4e", 0.4412, 0.6554, 0.8403]], "relaxed_in": "r²SCAN+rVV10", "starting_structure": "a calculated one from the Alexandria database"}, "values": {"sites": {"Sn": {"Vzz_1e21_V_per_m2": -13.2, "asymmetry": 0.23}, "H": {"Vzz_1e21_V_per_m2": 2.23, "asymmetry": 0.01, "isotope": "2H", "quadrupole_coupling_size_MHz": 0.154, "highest_NQR_line_MHz": 0.116}, "Cl1": {"Vzz_1e21_V_per_m2": -9.92, "asymmetry": 0.62, "Vzz_axis": "at 90° to its shortest bond (to Sn)", "isotope": "35Cl", "quadrupole_coupling_size_MHz": 19.6, "highest_NQR_line_MHz": 10.4}, "Cl2": {"Vzz_1e21_V_per_m2": -10.7, "asymmetry": 0.65, "Vzz_axis": "at 85° to the line to its nearest atom, an H", "isotope": "35Cl", "quadrupole_coupling_size_MHz": 21.1, "highest_NQR_line_MHz": 11.3}, "Cl3": {"Vzz_1e21_V_per_m2": 28.7, "asymmetry": 0.1, "Vzz_axis": "towards a neighbouring H", "isotope": "35Cl", "quadrupole_coupling_size_MHz": 56.8, "highest_NQR_line_MHz": 28.4}}}, "ground_state": {"method": "r²SCAN+rVV10", "program": "dft", "energy_above_hull_meV_per_atom": 30, "magnetic_order": "none"}, "notes_on_the_results": {"notes": ["By Löwdin's projections, Cl1's p orbital along the axis of Vzz holds 1.95 electrons, and the two across it 1.74 each on average; Cl2's p orbital along the axis of Vzz holds 1.95 electrons, and the two across it 1.74 each on average; Cl3's p orbital along the axis of Vzz holds 1.41 electrons, and the two across it 1.97 each on average. These counts move charge from anions to cations, so they compare only between sites with like neighbours, and to about 0.03 electron. In our tests such counts followed large changes of a gradient, but not always those of about 10%."]}, "run_times": {"this_property": ["r²SCAN+rVV10 single point with electric field gradients (20 atoms, 72 k-points): 6 s on 16 vCPUs (AMD EPYC).", "r²SCAN+rVV10 single point (20 atoms, 72 k-points): 13 s on 16 vCPUs (Intel Xeon).", "Together these used 5.1 vCPU-minutes."]}}